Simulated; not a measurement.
{"material": "amorphous Y₀.₇Ga₀.₃O₀.₉₁N₀.₃₉ on 4H-SiC", "family": "amorphous insulators on GaN and silicon carbide", "design": {"channel": "4H-SiC", "host": "Y", "guest": "Ga", "share": 0.3, "nitrogen": 0.3}, "what": "one periodic stack of amorphous Y₀.₇Ga₀.₃O₀.₉₁N₀.₃₉ and 4H-SiC(0001), with two interfaces", "formula": "Ga13Y31C120H24N20O48Si120", "method": "Quenched from the melt with the learned potential PET-MAD, and partly relaxed in r²SCAN with the channel's inner planes held. The barriers use this stack's line-up, HSE06 edges for the channel, and dielectric-dependent PBE0 edges for the vibrating glass. The channel is two mirrored halves, whose backs are capped with hydrogen and face each other across a gap.", "check_against_measurements": {"summary": "Barriers for holes were compared with 18 photoemission values from three groups, mostly of simple oxides on GaN. A change of insulator within one group's values was 0.63 eV off, against 1.03 eV for predicting no change, but among the metal oxides alone it was hardly better than predicting no change. Barriers for electrons failed the same check (1.6 eV off, no better than no change), and oxynitrides, the interface's own dipole and the other properties are unchecked.", "properties": {"barrier for holes": {"bar": "missed, with an error in a change of 0.63 eV, where 0.5 was allowed and predicting no change gives 1.03", "least_change_taken_as_resolved": "0.65 eV"}}, "failed": {"barrier for electrons": "an error in a change of 1.63 eV, against a bar of 0.50 and 1.60 for predicting no change"}}, "known_limit": "Against 12 measured cases on GaN and SiC, ten of this method's conduction edges were within about 0.8 eV, as often high as low. MgO's was about 3 eV too low, and that of an oxide of Al and Ti 1.5 eV too high. So a change in the barrier for electrons between insulators was no better than predicting none.", "caveats": ["By our own rule, a cell is partly crystallised if its cations' strongest Bragg peak is over half a perfect crystal's. Glassy ones have 0.15 to 0.4 of it, and some lie between.", "The hybrid's gaps of these glasses can miss those of real films by about 2 eV either way. Silica's is 9.9 eV against a measured 8.9 (Afanas'ev and Stesmans, 2000), and MgO's barriers on GaN are 2.3 eV for holes and 0.1 for electrons, against a measured 1.2 and 2.8 (Supardan and colleagues, 2019)."], "quench_ps": 13.8, "partly_crystallised": false, "strongest_bragg_peak_of_the_cations": 0.215, "barriers_ev": {"electrons": -0.383, "holes": 1.184}, "r2scan_gap_at_one_k_point_ev": 0.067, "largest_force_left_ev_angstrom": 0.102, "structure_from_learned_potential": {"lattice_angstrom": [[9.228, 5.328, 0.0], [-9.228, 5.328, 0.0], [0.0, 0.0, 46.92]], "sites_fractional": [["Si", 0.0007, 0.5071, 0.5862], ["Si", 0.1717, 0.8409, 0.5838], ["Si", 0.9995, 0.0017, 0.584], ["Si", 0.1685, 0.3319, 0.5856], ["Si", 0.3333, 0.6703, 0.5833], ["Si", 0.3357, 0.1655, 0.5868], ["Si", 0.4997, 0.502, 0.5771], ["Si", 0.6674, 0.8353, 0.5847], ["Si", 0.5058, 0.9992, 0.5868], ["Si", 0.668, 0.3375, 0.5849], ["Si", 0.8332, 0.6676, 0.5838], ["Si", 0.8387, 0.1776, 0.5857], ["C", 0.1677, 0.6712, 0.5707], ["C", 0.34, 0.0041, 0.5715], ["C", 0.1699, 0.1671, 0.5715], ["C", 0.3325, 0.5015, 0.5704], ["C", 0.5021, 0.834, 0.5707], ["C", 0.4988, 0.3336, 0.5709], ["C", 0.6676, 0.6692, 0.5704], ["C", 0.8329, 0.0029, 0.5712], ["C", 0.6673, 0.1696, 0.5716], ["C", 0.8336, 0.5016, 0.5706], ["C", 0.0008, 0.8353, 0.5704], ["C", 0.0067, 0.3416, 0.5714], ["Si", 0.1663, 0.6673, 0.5307], ["Si", 0.3347, 0.0009, 0.5311], ["Si", 0.167, 0.1663, 0.5311], ["Si", 0.3321, 0.4999, 0.5297], ["Si", 0.5006, 0.8345, 0.5306], ["Si", 0.4994, 0.3321, 0.53], ["Si", 0.6675, 0.6678, 0.5297], ["Si", 0.833, 0.001, 0.531], ["Si", 0.6668, 0.1671, 0.5313], ["Si", 0.834, 0.4997, 0.5307], ["Si", 0.0005, 0.8336, 0.5305], ["Si", 0.0009, 0.3348, 0.5313], ["C", 0.1667, 0.5, 0.5171], ["C", 0.3333, 0.8333, 0.5171], ["C", 0.1667, 1.0, 0.5171], ["C", 0.3333, 0.3333, 0.5171], ["C", 0.5, 0.6667, 0.5171], ["C", 0.5, 0.1667, 0.5171], ["C", 0.6667, 0.5, 0.5171], ["C", 0.8333, 0.8333, 0.5171], ["C", 0.6667, 1.0, 0.5171], ["C", 0.8333, 0.3333, 0.5171], ["C", 0.0, 0.6667, 0.5171], ["C", 0.0, 0.1667, 0.5171], ["Si", 0.1667, 0.5, 0.4767], ["Si", 0.3333, 0.8333, 0.4767], ["Si", 0.1667, 1.0, 0.4767], ["Si", 0.3333, 0.3333, 0.4767], ["Si", 0.5, 0.6667, 0.4767], ["Si", 0.5, 0.1667, 0.4767], ["Si", 0.6667, 0.5, 0.4767], ["Si", 0.8333, 0.8333, 0.4767], ["Si", 0.6667, 1.0, 0.4767], ["Si", 0.8333, 0.3333, 0.4767], ["Si", 0.0, 0.6667, 0.4767], ["Si", 0.0, 0.1667, 0.4767], ["C", 0.1667, 0.6667, 0.4633], ["C", 0.3333, 0.0, 0.4633], ["C", 0.1667, 0.1667, 0.4633], ["C", 0.3333, 0.5, 0.4633], ["C", 0.5, 0.8333, 0.4633], ["C", 0.5, 0.3333, 0.4633], ["C", 0.6667, 0.6667, 0.4633], ["C", 0.8333, 0.0, 0.4633], ["C", 0.6667, 0.1667, 0.4633], ["C", 0.8333, 0.5, 0.4633], ["C", 0.0, 0.8333, 0.4633], ["C", 0.0, 0.3333, 0.4633], ["Si", 0.1667, 0.6667, 0.4231], ["Si", 0.3333, 0.0, 0.4231], ["Si", 0.1667, 0.1667, 0.4231], ["Si", 0.3333, 0.5, 0.4231], ["Si", 0.5, 0.8333, 0.4231], ["Si", 0.5, 0.3333, 0.4231], ["Si", 0.6667, 0.6667, 0.4231], ["Si", 0.8333, 0.0, 0.4231], ["Si", 0.6667, 0.1667, 0.4231], ["Si", 0.8333, 0.5, 0.4231], ["Si", 0.0, 0.8333, 0.4231], ["Si", 0.0, 0.3333, 0.4231], ["C", 1.0, 0.5, 0.4098], ["C", 0.1667, 0.8333, 0.4098], ["C", 0.0, 0.0, 0.4098], ["C", 0.1667, 0.3333, 0.4098], ["C", 0.3333, 0.6667, 0.4098], ["C", 0.3333, 0.1667, 0.4098], ["C", 0.5, 0.5, 0.4098], ["C", 0.6667, 0.8333, 0.4098], ["C", 0.5, 1.0, 0.4098], ["C", 0.6667, 0.3333, 0.4098], ["C", 0.8333, 0.6667, 0.4098], ["C", 0.8333, 0.1667, 0.4098], ["Si", 1.0, 0.5, 0.3694], ["Si", 0.1667, 0.8333, 0.3694], ["Si", 0.0, 0.0, 0.3694], ["Si", 0.1667, 0.3333, 0.3694], ["Si", 0.3333, 0.6667, 0.3694], ["Si", 0.3333, 0.1667, 0.3694], ["Si", 0.5, 0.5, 0.3694], ["Si", 0.6667, 0.8333, 0.3694], ["Si", 0.5, 1.0, 0.3694], ["Si", 0.6667, 0.3333, 0.3694], ["Si", 0.8333, 0.6667, 0.3694], ["Si", 0.8333, 0.1667, 0.3694], ["C", 0.1667, 0.6667, 0.356], ["C", 0.3333, 0.0, 0.356], ["C", 0.1667, 0.1667, 0.356], ["C", 0.3333, 0.5, 0.356], ["C", 0.5, 0.8333, 0.356], ["C", 0.5, 0.3333, 0.356], ["C", 0.6667, 0.6667, 0.356], ["C", 0.8333, 0.0, 0.356], ["C", 0.6667, 0.1667, 0.356], ["C", 0.8333, 0.5, 0.356], ["C", 0.0, 0.8333, 0.356], ["C", 0.0, 0.3333, 0.356], ["H", 0.1667, 0.6667, 0.3332], ["H", 0.3333, 0.0, 0.3332], ["H", 0.1667, 0.1667, 0.3332], ["H", 0.3333, 0.5, 0.3332], ["H", 0.5, 0.8333, 0.3332], ["H", 0.5, 0.3333, 0.3332], ["H", 0.6667, 0.6667, 0.3332], ["H", 0.8333, 0.0, 0.3332], ["H", 0.6667, 0.1667, 0.3332], ["H", 0.8333, 0.5, 0.3332], ["H", 0.0, 0.8333, 0.3332], ["H", 0.0, 0.3333, 0.3332], ["Si", 0.9908, 0.5005, 0.9982], ["Si", 0.1692, 0.8355, 0.0011], ["Si", 0.9995, 0.0022, 0.9998], ["Si", 0.1607, 0.3349, 0.997], ["Si", 0.334, 0.6698, 0.9998], ["Si", 0.3317, 0.1638, 0.0009], ["Si", 0.4971, 0.502, 0.9982], ["Si", 0.6682, 0.8357, 0.9972], ["Si", 0.5019, 0.0001, 0.9993], ["Si", 0.659, 0.3312, 0.9987], ["Si", 0.8269, 0.6642, 0.0009], ["Si", 0.8317, 0.1702, 0.0005], ["C", 0.1643, 0.666, 0.013], ["C", 0.3351, 0.0001, 0.0144], ["C", 0.1653, 0.169, 0.0129], ["C", 0.33, 0.5002, 0.0124], ["C", 0.5011, 0.8343, 0.0131], ["C", 0.4956, 0.3342, 0.0134], ["C", 0.662, 0.6681, 0.0135], ["C", 0.833, 0.0021, 0.013], ["C", 0.6643, 0.1676, 0.0134], ["C", 0.8268, 0.4976, 0.014], ["C", 0.9994, 0.8343, 0.0133], ["C", 0.9979, 0.3361, 0.0131], ["Si", 0.166, 0.6661, 0.0532], ["Si", 0.3341, 0.0001, 0.0539], ["Si", 0.1664, 0.1677, 0.0531], ["Si", 0.3328, 0.4998, 0.0527], ["Si", 0.5006, 0.8333, 0.0531], ["Si", 0.4998, 0.3342, 0.0532], ["Si", 0.6652, 0.6668, 0.0531], ["Si", 0.8331, 0.0001, 0.0531], ["Si", 0.6663, 0.1671, 0.0533], ["Si", 0.832, 0.4989, 0.0534], ["Si", 0.9998, 0.8336, 0.0534], ["Si", 0.0, 0.3342, 0.053], ["C", 0.1667, 0.5, 0.067], ["C", 0.3333, 0.8333, 0.067], ["C", 0.1667, 1.0, 0.067], ["C", 0.3333, 0.3333, 0.067], ["C", 0.5, 0.6667, 0.067], ["C", 0.5, 0.1667, 0.067], ["C", 0.6667, 0.5, 0.067], ["C", 0.8333, 0.8333, 0.067], ["C", 0.6667, 1.0, 0.067], ["C", 0.8333, 0.3333, 0.067], ["C", 0.0, 0.6667, 0.067], ["C", 0.0, 0.1667, 0.067], ["Si", 0.1667, 0.5, 0.1073], ["Si", 0.3333, 0.8333, 0.1073], ["Si", 0.1667, 1.0, 0.1073], ["Si", 0.3333, 0.3333, 0.1073], ["Si", 0.5, 0.6667, 0.1073], ["Si", 0.5, 0.1667, 0.1073], ["Si", 0.6667, 0.5, 0.1073], ["Si", 0.8333, 0.8333, 0.1073], ["Si", 0.6667, 1.0, 0.1073], ["Si", 0.8333, 0.3333, 0.1073], ["Si", 0.0, 0.6667, 0.1073], ["Si", 0.0, 0.1667, 0.1073], ["C", 0.1667, 0.6667, 0.1208], ["C", 0.3333, 0.0, 0.1208], ["C", 0.1667, 0.1667, 0.1208], ["C", 0.3333, 0.5, 0.1208], ["C", 0.5, 0.8333, 0.1208], ["C", 0.5, 0.3333, 0.1208], ["C", 0.6667, 0.6667, 0.1208], ["C", 0.8333, 0.0, 0.1208], ["C", 0.6667, 0.1667, 0.1208], ["C", 0.8333, 0.5, 0.1208], ["C", 0.0, 0.8333, 0.1208], ["C", 0.0, 0.3333, 0.1208], ["Si", 0.1667, 0.6667, 0.161], ["Si", 0.3333, 0.0, 0.161], ["Si", 0.1667, 0.1667, 0.161], ["Si", 0.3333, 0.5, 0.161], ["Si", 0.5, 0.8333, 0.161], ["Si", 0.5, 0.3333, 0.161], ["Si", 0.6667, 0.6667, 0.161], ["Si", 0.8333, 0.0, 0.161], ["Si", 0.6667, 0.1667, 0.161], ["Si", 0.8333, 0.5, 0.161], ["Si", 0.0, 0.8333, 0.161], ["Si", 0.0, 0.3333, 0.161], ["C", 1.0, 0.5, 0.1743], ["C", 0.1667, 0.8333, 0.1743], ["C", 0.0, 0.0, 0.1743], ["C", 0.1667, 0.3333, 0.1743], ["C", 0.3333, 0.6667, 0.1743], ["C", 0.3333, 0.1667, 0.1743], ["C", 0.5, 0.5, 0.1743], ["C", 0.6667, 0.8333, 0.1743], ["C", 0.5, 1.0, 0.1743], ["C", 0.6667, 0.3333, 0.1743], ["C", 0.8333, 0.6667, 0.1743], ["C", 0.8333, 0.1667, 0.1743], ["Si", 1.0, 0.5, 0.2147], ["Si", 0.1667, 0.8333, 0.2147], ["Si", 0.0, 0.0, 0.2147], ["Si", 0.1667, 0.3333, 0.2147], ["Si", 0.3333, 0.6667, 0.2147], ["Si", 0.3333, 0.1667, 0.2147], ["Si", 0.5, 0.5, 0.2147], ["Si", 0.6667, 0.8333, 0.2147], ["Si", 0.5, 1.0, 0.2147], ["Si", 0.6667, 0.3333, 0.2147], ["Si", 0.8333, 0.6667, 0.2147], ["Si", 0.8333, 0.1667, 0.2147], ["C", 0.1667, 0.6667, 0.2281], ["C", 0.3333, 0.0, 0.2281], ["C", 0.1667, 0.1667, 0.2281], ["C", 0.3333, 0.5, 0.2281], ["C", 0.5, 0.8333, 0.2281], ["C", 0.5, 0.3333, 0.2281], ["C", 0.6667, 0.6667, 0.2281], ["C", 0.8333, 0.0, 0.2281], ["C", 0.6667, 0.1667, 0.2281], ["C", 0.8333, 0.5, 0.2281], ["C", 0.0, 0.8333, 0.2281], ["C", 0.0, 0.3333, 0.2281], ["H", 0.1667, 0.6667, 0.2509], ["H", 0.3333, 0.0, 0.2509], ["H", 0.1667, 0.1667, 0.2509], ["H", 0.3333, 0.5, 0.2509], ["H", 0.5, 0.8333, 0.2509], ["H", 0.5, 0.3333, 0.2509], ["H", 0.6667, 0.6667, 0.2509], ["H", 0.8333, 0.0, 0.2509], ["H", 0.6667, 0.1667, 0.2509], ["H", 0.8333, 0.5, 0.2509], ["H", 0.0, 0.8333, 0.2509], ["H", 0.0, 0.3333, 0.2509], ["Ga", 0.398, 0.0332, 0.6418], ["O", 0.8279, 0.6714, 0.6181], ["O", 0.2894, 0.1287, 0.9071], ["O", 0.9957, 0.0049, 0.6186], ["O", 0.3204, 0.6257, 0.8235], ["Ga", 0.1418, 0.3767, 0.766], ["Y", 0.1861, 0.9083, 0.7656], ["O", 0.1805, 0.8469, 0.9662], ["O", 0.9367, 0.9307, 0.9049], ["O", 0.5977, 0.098, 0.8043], ["N", 0.1519, 0.0381, 0.7315], ["O", 0.8377, 0.8581, 0.7383], ["Y", 0.9913, 0.8144, 0.9425], ["O", 0.5985, 0.7222, 0.7876], ["O", 0.743, 0.0829, 0.7559], ["Y", 0.5073, 0.6887, 0.9344], ["Y", 0.7573, 0.6665, 0.7629], ["N", 0.3446, 0.0008, 0.681], ["O", 0.8928, 0.4366, 0.8251], ["O", 0.4897, 0.2194, 0.7286], ["O", 0.2767, 0.6395, 0.8992], ["O", 0.9852, 0.7369, 0.7856], ["Y", 0.3127, 0.3019, 0.9388], ["Y", 0.546, 0.9021, 0.7764], ["N", 0.8174, 0.661, 0.9655], ["Y", 0.1485, 0.0583, 0.6526], ["O", 0.5457, 0.4948, 0.7323], ["Y", 0.1169, 0.9498, 0.877], ["O", 0.4762, 0.0285, 0.8731], ["O", 0.0029, 0.0964, 0.6779], ["O", 0.0104, 0.8147, 0.6646], ["Ga", 0.7893, 0.545, 0.8943], ["Y", 0.7228, 0.5144, 0.8314], ["Y", 0.1623, 0.489, 0.6468], ["O", 0.7701, 0.3391, 0.7364], ["Ga", 0.3119, 0.8344, 0.704], ["O", 0.6506, 0.3839, 0.6782], ["Y", 0.4975, 0.3865, 0.6477], ["N", 0.6412, 0.3228, 0.9624], ["O", 0.3047, 0.1132, 0.793], ["Ga", 0.6682, 0.5013, 0.9478], ["N", 0.5082, 0.9756, 0.623], ["Ga", 0.7689, 0.8028, 0.8825], ["N", 0.795, 0.1615, 0.899], ["N", 0.758, 0.1222, 0.6817], ["Ga", 0.625, 0.0044, 0.8855], ["N", 0.6731, 0.8461, 0.961], ["O", 0.1399, 0.7556, 0.725], ["Ga", 0.4396, 0.5648, 0.8051], ["Ga", 0.3154, 0.1277, 0.7077], ["Ga", 0.9623, 0.2397, 0.6932], ["N", 0.3485, 0.1668, 0.6237], ["Y", 0.3884, 0.0104, 0.8273], ["O", 0.6559, 0.3519, 0.6191], ["Y", 0.7922, 0.2919, 0.7831], ["O", 0.9712, 0.5135, 0.894], ["O", 0.3381, 0.6753, 0.9645], ["N", 0.4957, 0.5013, 0.961], ["O", 0.8404, 0.6019, 0.7236], ["N", 0.1551, 0.3376, 0.9607], ["Ga", 0.6645, 0.424, 0.7164], ["O", 0.1676, 0.7861, 0.8507], ["Y", 0.0008, 0.5108, 0.7246], ["Y", 0.1552, 0.5215, 0.9399], ["Y", 0.6286, 0.1147, 0.7184], ["O", 0.0235, 0.1989, 0.7882], ["Y", 0.9635, 0.0861, 0.7465], ["O", 0.6747, 0.4356, 0.786], ["Y", 0.484, 0.7744, 0.6496], ["O", 0.1709, 0.8531, 0.6187], ["O", 0.1904, 0.3382, 0.6199], ["N", 0.4675, 0.449, 0.836], ["Y", 0.9809, 0.8265, 0.7085], ["O", 0.3155, 0.8455, 0.7933], ["N", 0.9772, 0.5009, 0.9623], ["O", 0.1279, 0.3469, 0.8544], ["O", 0.4476, 0.9027, 0.7345], ["N", 0.0006, 0.5283, 0.623], ["Y", 0.207, 0.2485, 0.8186], ["O", 0.5012, 0.9981, 0.9649], ["Y", 0.4532, 0.3083, 0.7685], ["N", 0.1017, 0.3281, 0.7265], ["Y", 0.1175, 0.6382, 0.8095], ["O", 0.3256, 0.1455, 0.9663], ["Y", 0.8402, 0.0255, 0.9361], ["O", 0.4095, 0.4453, 0.9006], ["N", 0.3192, 0.4115, 0.7801], ["Y", 0.3493, 0.5456, 0.865], ["Y", 0.351, 0.9989, 0.9364], ["O", 0.3209, 0.6842, 0.6858], ["N", 0.8422, 0.698, 0.8658], ["O", 0.664, 0.8236, 0.6197], ["O", 0.2637, 0.1181, 0.8485], ["Ga", 0.148, 0.689, 0.8845], ["Y", 0.4439, 0.2896, 0.8748], ["O", 0.4478, 0.5524, 0.6633], ["Y", 0.8044, 0.3218, 0.9367], ["N", 0.8515, 0.201, 0.6207], ["Y", 0.8248, 0.024, 0.6446], ["O", 0.3286, 0.6589, 0.618], ["O", 0.8291, 0.1757, 0.9656], ["N", 0.0002, 0.4245, 0.6807], ["O", 0.1551, 0.8265, 0.9094], ["N", 0.61, 0.8193, 0.8898], ["O", 0.0436, 0.4792, 0.7725], ["Ga", 0.9973, 0.699, 0.6348], ["O", 1.0, 0.0014, 0.9646], ["Y", 0.3554, 0.4707, 0.706], ["Y", 0.9171, 0.3297, 0.8639], ["Y", 0.7992, 0.3275, 0.6516], ["O", 0.3263, 0.2738, 0.6829], ["O", 0.6823, 0.3808, 0.8694]]}, "structure_after_r2scan": {"lattice_angstrom": [[9.228, 5.328, 0.0], [-9.228, 5.328, 0.0], [0.0, 0.0, 46.92]], "sites_fractional": [["Si", 0.0003, 0.504, 0.5861], ["Si", 0.1712, 0.838, 0.5837], ["Si", 0.0, 0.9995, 0.5838], ["Si", 0.1686, 0.3298, 0.5856], ["Si", 0.3336, 0.6682, 0.5831], ["Si", 0.3348, 0.1618, 0.5869], ["Si", 0.5, 0.5007, 0.5756], ["Si", 0.6673, 0.8324, 0.5843], ["Si", 0.5064, 0.9964, 0.5865], ["Si", 0.6687, 0.336, 0.5849], ["Si", 0.8335, 0.6655, 0.5836], ["Si", 0.8374, 0.1732, 0.5851], ["C", 0.1676, 0.6688, 0.5709], ["C", 0.3397, 0.0013, 0.5715], ["C", 0.1699, 0.1654, 0.5716], ["C", 0.3323, 0.4996, 0.5703], ["C", 0.5021, 0.8315, 0.5706], ["C", 0.4988, 0.332, 0.5714], ["C", 0.6682, 0.6673, 0.5701], ["C", 0.8332, 0.0006, 0.5711], ["C", 0.6671, 0.168, 0.5716], ["C", 0.8337, 0.4997, 0.5705], ["C", 0.001, 0.8334, 0.5704], ["C", 0.0062, 0.3388, 0.5716], ["Si", 0.1664, 0.667, 0.5307], ["Si", 0.3345, 0.0002, 0.5312], ["Si", 0.167, 0.1659, 0.5311], ["Si", 0.332, 0.4996, 0.5295], ["Si", 0.5005, 0.834, 0.5306], ["Si", 0.4993, 0.3319, 0.5299], ["Si", 0.6676, 0.6676, 0.5294], ["Si", 0.833, 0.0005, 0.5309], ["Si", 0.6668, 0.1668, 0.5312], ["Si", 0.8342, 0.4994, 0.5307], ["Si", 0.0006, 0.8333, 0.5305], ["Si", 0.0007, 0.3342, 0.5312], ["C", 0.1667, 0.5, 0.5171], ["C", 0.3333, 0.8333, 0.5171], ["C", 0.1667, 1.0, 0.5171], ["C", 0.3333, 0.3333, 0.5171], ["C", 0.5, 0.6667, 0.5171], ["C", 0.5, 0.1667, 0.5171], ["C", 0.6667, 0.5, 0.5171], ["C", 0.8333, 0.8333, 0.5171], ["C", 0.6667, 1.0, 0.5171], ["C", 0.8333, 0.3333, 0.5171], ["C", 0.0, 0.6667, 0.5171], ["C", 0.0, 0.1667, 0.5171], ["Si", 0.1667, 0.5, 0.4767], ["Si", 0.3333, 0.8333, 0.4767], ["Si", 0.1667, 1.0, 0.4767], ["Si", 0.3333, 0.3333, 0.4767], ["Si", 0.5, 0.6667, 0.4767], ["Si", 0.5, 0.1667, 0.4767], ["Si", 0.6667, 0.5, 0.4767], ["Si", 0.8333, 0.8333, 0.4767], ["Si", 0.6667, 1.0, 0.4767], ["Si", 0.8333, 0.3333, 0.4767], ["Si", 0.0, 0.6667, 0.4767], ["Si", 0.0, 0.1667, 0.4767], ["C", 0.1667, 0.6667, 0.4633], ["C", 0.3333, 0.0, 0.4633], ["C", 0.1667, 0.1667, 0.4633], ["C", 0.3333, 0.5, 0.4633], ["C", 0.5, 0.8333, 0.4633], ["C", 0.5, 0.3333, 0.4633], ["C", 0.6667, 0.6667, 0.4633], ["C", 0.8333, 0.0, 0.4633], ["C", 0.6667, 0.1667, 0.4633], ["C", 0.8333, 0.5, 0.4633], ["C", 0.0, 0.8333, 0.4633], ["C", 0.0, 0.3333, 0.4633], ["Si", 0.1667, 0.6667, 0.4231], ["Si", 0.3333, 0.0, 0.4231], ["Si", 0.1667, 0.1667, 0.4231], ["Si", 0.3333, 0.5, 0.4231], ["Si", 0.5, 0.8333, 0.4231], ["Si", 0.5, 0.3333, 0.4231], ["Si", 0.6667, 0.6667, 0.4231], ["Si", 0.8333, 0.0, 0.4231], ["Si", 0.6667, 0.1667, 0.4231], ["Si", 0.8333, 0.5, 0.4231], ["Si", 0.0, 0.8333, 0.4231], ["Si", 0.0, 0.3333, 0.4231], ["C", 1.0, 0.5, 0.4098], ["C", 0.1667, 0.8333, 0.4098], ["C", 0.0, 0.0, 0.4098], ["C", 0.1667, 0.3333, 0.4098], ["C", 0.3333, 0.6667, 0.4098], ["C", 0.3333, 0.1667, 0.4098], ["C", 0.5, 0.5, 0.4098], ["C", 0.6667, 0.8333, 0.4098], ["C", 0.5, 1.0, 0.4098], ["C", 0.6667, 0.3333, 0.4098], ["C", 0.8333, 0.6667, 0.4098], ["C", 0.8333, 0.1667, 0.4098], ["Si", 1.0, 0.5, 0.3694], ["Si", 0.1667, 0.8333, 0.3694], ["Si", 0.0, 0.0, 0.3694], ["Si", 0.1667, 0.3333, 0.3694], ["Si", 0.3333, 0.6667, 0.3694], ["Si", 0.3333, 0.1667, 0.3694], ["Si", 0.5, 0.5, 0.3694], ["Si", 0.6667, 0.8333, 0.3694], ["Si", 0.5, 1.0, 0.3694], ["Si", 0.6667, 0.3333, 0.3694], ["Si", 0.8333, 0.6667, 0.3694], ["Si", 0.8333, 0.1667, 0.3694], ["C", 0.1667, 0.6667, 0.356], ["C", 0.3333, 0.0, 0.356], ["C", 0.1667, 0.1667, 0.356], ["C", 0.3333, 0.5, 0.356], ["C", 0.5, 0.8333, 0.356], ["C", 0.5, 0.3333, 0.356], ["C", 0.6667, 0.6667, 0.356], ["C", 0.8333, 0.0, 0.356], ["C", 0.6667, 0.1667, 0.356], ["C", 0.8333, 0.5, 0.356], ["C", 0.0, 0.8333, 0.356], ["C", 0.0, 0.3333, 0.356], ["H", 0.1667, 0.6667, 0.3332], ["H", 0.3333, 0.0, 0.3332], ["H", 0.1667, 0.1667, 0.3332], ["H", 0.3333, 0.5, 0.3332], ["H", 0.5, 0.8333, 0.3332], ["H", 0.5, 0.3333, 0.3332], ["H", 0.6667, 0.6667, 0.3332], ["H", 0.8333, 0.0, 0.3332], ["H", 0.6667, 0.1667, 0.3332], ["H", 0.8333, 0.5, 0.3332], ["H", 0.0, 0.8333, 0.3332], ["H", 0.0, 0.3333, 0.3332], ["Si", 0.9914, 0.5011, 0.9989], ["Si", 0.1698, 0.8339, 0.0015], ["Si", 0.0003, 0.0007, 0.9995], ["Si", 0.161, 0.3356, 0.9968], ["Si", 0.3348, 0.6684, 0.9998], ["Si", 0.3318, 0.1621, 0.0009], ["Si", 0.4952, 0.4971, 0.9982], ["Si", 0.6688, 0.8322, 0.9979], ["Si", 0.5033, 0.9982, 0.9994], ["Si", 0.6586, 0.3274, 0.9989], ["Si", 0.8282, 0.6635, 0.0018], ["Si", 0.8314, 0.1668, 0.0003], ["C", 0.165, 0.6646, 0.013], ["C", 0.3355, 0.9985, 0.0142], ["C", 0.1652, 0.1682, 0.0123], ["C", 0.3299, 0.4989, 0.0122], ["C", 0.5011, 0.832, 0.0131], ["C", 0.4957, 0.3317, 0.0133], ["C", 0.6603, 0.6638, 0.0137], ["C", 0.8333, 0.9997, 0.0128], ["C", 0.665, 0.1652, 0.0133], ["C", 0.8252, 0.4947, 0.0143], ["C", 0.9997, 0.8329, 0.0132], ["C", 0.9965, 0.3342, 0.0129], ["Si", 0.1664, 0.6658, 0.0534], ["Si", 0.3344, 0.9999, 0.0539], ["Si", 0.1663, 0.1676, 0.053], ["Si", 0.3328, 0.4994, 0.0529], ["Si", 0.5008, 0.8331, 0.0533], ["Si", 0.4996, 0.3336, 0.0534], ["Si", 0.6651, 0.6659, 0.0536], ["Si", 0.8332, 0.9998, 0.0532], ["Si", 0.6663, 0.1668, 0.0535], ["Si", 0.8317, 0.4986, 0.0539], ["Si", 0.0, 0.8335, 0.0537], ["Si", 0.9999, 0.334, 0.0532], ["C", 0.1667, 0.5, 0.067], ["C", 0.3333, 0.8333, 0.067], ["C", 0.1667, 1.0, 0.067], ["C", 0.3333, 0.3333, 0.067], ["C", 0.5, 0.6667, 0.067], ["C", 0.5, 0.1667, 0.067], ["C", 0.6667, 0.5, 0.067], ["C", 0.8333, 0.8333, 0.067], ["C", 0.6667, 1.0, 0.067], ["C", 0.8333, 0.3333, 0.067], ["C", 0.0, 0.6667, 0.067], ["C", 0.0, 0.1667, 0.067], ["Si", 0.1667, 0.5, 0.1073], ["Si", 0.3333, 0.8333, 0.1073], ["Si", 0.1667, 1.0, 0.1073], ["Si", 0.3333, 0.3333, 0.1073], ["Si", 0.5, 0.6667, 0.1073], ["Si", 0.5, 0.1667, 0.1073], ["Si", 0.6667, 0.5, 0.1073], ["Si", 0.8333, 0.8333, 0.1073], ["Si", 0.6667, 1.0, 0.1073], ["Si", 0.8333, 0.3333, 0.1073], ["Si", 0.0, 0.6667, 0.1073], ["Si", 0.0, 0.1667, 0.1073], ["C", 0.1667, 0.6667, 0.1208], ["C", 0.3333, 0.0, 0.1208], ["C", 0.1667, 0.1667, 0.1208], ["C", 0.3333, 0.5, 0.1208], ["C", 0.5, 0.8333, 0.1208], ["C", 0.5, 0.3333, 0.1208], ["C", 0.6667, 0.6667, 0.1208], ["C", 0.8333, 0.0, 0.1208], ["C", 0.6667, 0.1667, 0.1208], ["C", 0.8333, 0.5, 0.1208], ["C", 0.0, 0.8333, 0.1208], ["C", 0.0, 0.3333, 0.1208], ["Si", 0.1667, 0.6667, 0.161], ["Si", 0.3333, 0.0, 0.161], ["Si", 0.1667, 0.1667, 0.161], ["Si", 0.3333, 0.5, 0.161], ["Si", 0.5, 0.8333, 0.161], ["Si", 0.5, 0.3333, 0.161], ["Si", 0.6667, 0.6667, 0.161], ["Si", 0.8333, 0.0, 0.161], ["Si", 0.6667, 0.1667, 0.161], ["Si", 0.8333, 0.5, 0.161], ["Si", 0.0, 0.8333, 0.161], ["Si", 0.0, 0.3333, 0.161], ["C", 1.0, 0.5, 0.1743], ["C", 0.1667, 0.8333, 0.1743], ["C", 0.0, 0.0, 0.1743], ["C", 0.1667, 0.3333, 0.1743], ["C", 0.3333, 0.6667, 0.1743], ["C", 0.3333, 0.1667, 0.1743], ["C", 0.5, 0.5, 0.1743], ["C", 0.6667, 0.8333, 0.1743], ["C", 0.5, 1.0, 0.1743], ["C", 0.6667, 0.3333, 0.1743], ["C", 0.8333, 0.6667, 0.1743], ["C", 0.8333, 0.1667, 0.1743], ["Si", 1.0, 0.5, 0.2147], ["Si", 0.1667, 0.8333, 0.2147], ["Si", 0.0, 0.0, 0.2147], ["Si", 0.1667, 0.3333, 0.2147], ["Si", 0.3333, 0.6667, 0.2147], ["Si", 0.3333, 0.1667, 0.2147], ["Si", 0.5, 0.5, 0.2147], ["Si", 0.6667, 0.8333, 0.2147], ["Si", 0.5, 1.0, 0.2147], ["Si", 0.6667, 0.3333, 0.2147], ["Si", 0.8333, 0.6667, 0.2147], ["Si", 0.8333, 0.1667, 0.2147], ["C", 0.1667, 0.6667, 0.2281], ["C", 0.3333, 0.0, 0.2281], ["C", 0.1667, 0.1667, 0.2281], ["C", 0.3333, 0.5, 0.2281], ["C", 0.5, 0.8333, 0.2281], ["C", 0.5, 0.3333, 0.2281], ["C", 0.6667, 0.6667, 0.2281], ["C", 0.8333, 0.0, 0.2281], ["C", 0.6667, 0.1667, 0.2281], ["C", 0.8333, 0.5, 0.2281], ["C", 0.0, 0.8333, 0.2281], ["C", 0.0, 0.3333, 0.2281], ["H", 0.1667, 0.6667, 0.2509], ["H", 0.3333, 0.0, 0.2509], ["H", 0.1667, 0.1667, 0.2509], ["H", 0.3333, 0.5, 0.2509], ["H", 0.5, 0.8333, 0.2509], ["H", 0.5, 0.3333, 0.2509], ["H", 0.6667, 0.6667, 0.2509], ["H", 0.8333, 0.0, 0.2509], ["H", 0.6667, 0.1667, 0.2509], ["H", 0.8333, 0.5, 0.2509], ["H", 0.0, 0.8333, 0.2509], ["H", 0.0, 0.3333, 0.2509], ["Ga", 0.3957, 0.0226, 0.6411], ["O", 0.8273, 0.6671, 0.6179], ["O", 0.2843, 0.1114, 0.9071], ["O", 0.9973, 0.001, 0.6185], ["O", 0.3186, 0.602, 0.8239], ["Ga", 0.1436, 0.3572, 0.7657], ["Y", 0.1922, 0.8914, 0.7647], ["O", 0.18, 0.8424, 0.9664], ["O", 0.9395, 0.9181, 0.9053], ["O", 0.5985, 0.0791, 0.8044], ["N", 0.1507, 0.0192, 0.7311], ["O", 0.8372, 0.8386, 0.7382], ["Y", 0.9931, 0.8052, 0.9424], ["O", 0.5996, 0.7022, 0.7881], ["O", 0.7432, 0.0649, 0.756], ["Y", 0.5024, 0.6763, 0.934], ["Y", 0.7601, 0.6493, 0.7633], ["N", 0.3432, 0.9859, 0.6806], ["O", 0.8934, 0.4199, 0.8258], ["O", 0.4873, 0.1981, 0.7296], ["O", 0.2912, 0.6292, 0.8994], ["O", 0.9928, 0.7221, 0.7852], ["Y", 0.3013, 0.2896, 0.9383], ["Y", 0.5481, 0.8833, 0.7761], ["N", 0.814, 0.6519, 0.9659], ["Y", 0.1473, 0.0453, 0.6525], ["O", 0.547, 0.476, 0.7328], ["Y", 0.1172, 0.9298, 0.877], ["O", 0.4801, 0.0278, 0.8728], ["O", 0.0059, 0.0885, 0.6778], ["O", 0.007, 0.8037, 0.6647], ["Ga", 0.7813, 0.5374, 0.8951], ["Y", 0.724, 0.4961, 0.8321], ["Y", 0.1624, 0.4874, 0.6471], ["O", 0.7697, 0.3208, 0.7369], ["Ga", 0.3119, 0.8199, 0.7032], ["O", 0.6479, 0.3639, 0.679], ["Y", 0.4993, 0.3741, 0.6484], ["N", 0.6435, 0.3174, 0.9622], ["O", 0.308, 0.0951, 0.7929], ["Ga", 0.6614, 0.4911, 0.9484], ["N", 0.5119, 0.9711, 0.6229], ["Ga", 0.7715, 0.7956, 0.8827], ["N", 0.7953, 0.1545, 0.8998], ["N", 0.7579, 0.107, 0.6818], ["Ga", 0.6266, 0.0003, 0.8855], ["N", 0.6745, 0.8296, 0.9614], ["O", 0.1413, 0.7375, 0.7248], ["Ga", 0.4401, 0.5439, 0.8055], ["Ga", 0.3161, 0.1113, 0.7077], ["Ga", 0.9641, 0.2294, 0.6929], ["N", 0.3475, 0.1593, 0.6238], ["Y", 0.388, 0.9922, 0.8265], ["O", 0.6571, 0.3471, 0.6193], ["Y", 0.7932, 0.273, 0.7832], ["O", 0.9885, 0.4987, 0.8954], ["O", 0.3406, 0.6751, 0.9643], ["N", 0.4896, 0.4913, 0.9608], ["O", 0.841, 0.5835, 0.7241], ["N", 0.1541, 0.3455, 0.96], ["Ga", 0.6658, 0.4056, 0.717], ["O", 0.1708, 0.7681, 0.8508], ["Y", 0.0021, 0.4935, 0.7251], ["Y", 0.1537, 0.53, 0.9396], ["Y", 0.6289, 0.0969, 0.7184], ["O", 0.0262, 0.176, 0.7871], ["Y", 0.964, 0.0679, 0.745], ["O", 0.6789, 0.4199, 0.7867], ["Y", 0.487, 0.7664, 0.6492], ["O", 0.1702, 0.8471, 0.6189], ["O", 0.1893, 0.3379, 0.62], ["N", 0.4664, 0.4242, 0.8358], ["Y", 0.9808, 0.8061, 0.7087], ["O", 0.318, 0.8255, 0.7931], ["N", 0.9715, 0.5041, 0.9628], ["O", 0.1266, 0.3233, 0.8547], ["O", 0.4464, 0.8837, 0.7343], ["N", 0.9988, 0.5207, 0.6231], ["Y", 0.2064, 0.2247, 0.8178], ["O", 0.5071, 0.9938, 0.9647], ["Y", 0.4575, 0.2934, 0.7689], ["N", 0.1053, 0.3152, 0.7261], ["Y", 0.1181, 0.619, 0.8092], ["O", 0.328, 0.1444, 0.9661], ["Y", 0.8375, 0.0139, 0.9356], ["O", 0.4138, 0.4245, 0.9002], ["N", 0.3204, 0.3927, 0.7801], ["Y", 0.3421, 0.5141, 0.8649], ["Y", 0.3519, 0.9928, 0.9377], ["O", 0.3183, 0.6713, 0.6841], ["N", 0.8399, 0.6861, 0.8658], ["O", 0.6651, 0.8183, 0.6192], ["O", 0.2605, 0.095, 0.8482], ["Ga", 0.1586, 0.6758, 0.8845], ["Y", 0.4434, 0.2633, 0.8748], ["O", 0.457, 0.5446, 0.6638], ["Y", 0.8058, 0.3133, 0.9367], ["N", 0.8488, 0.1916, 0.6205], ["Y", 0.827, 0.0149, 0.6444], ["O", 0.3295, 0.6552, 0.6179], ["O", 0.829, 0.1665, 0.9652], ["N", 0.9972, 0.4127, 0.6809], ["O", 0.1578, 0.8081, 0.9101], ["N", 0.6198, 0.82, 0.8924], ["O", 0.0432, 0.4576, 0.7731], ["Ga", 0.9951, 0.6911, 0.6344], ["O", 0.0003, 0.9948, 0.9641], ["Y", 0.3584, 0.455, 0.7058], ["Y", 0.9214, 0.3182, 0.8649], ["Y", 0.7988, 0.3178, 0.6514], ["O", 0.3289, 0.2609, 0.6836], ["O", 0.686, 0.3703, 0.8717]]}, "definitions": "The barrier for holes is the channel's valence edge less the insulator's, and that for electrons is the insulator's conduction edge less the channel's. By our own rule, the glass's valence edge passes over one filled level for every 20 anions, which in oxides usually puts it 0.2 to 0.7 eV under the highest, and with nitrogen can put it further. Its conduction edge passes over up to as many empty levels that are spread over fewer than ten atoms.", "run_times": ["r²SCAN and HSE06 on the channel's crystal (8 atoms): 8 s on 16 vCPUs (Intel Xeon).", "melt, quench and vibrations of the glass with PET-MAD, 6 runs (106 atoms): 894 to 1,851 s each on 4 vCPUs (AMD EPYC, Intel Xeon).", "r²SCAN relaxation of the glass in the DFT code, 6 runs (106 atoms): 203 to 1,067 s each on 16 vCPUs (Intel Xeon).", "levels of the glass in the DFT code, once with HSE06 and twice with dielectric-dependent PBE0, 6 runs (106 atoms): 398 to 721 s each on 16 vCPUs (Intel Xeon).", "melt and quench of the insulator on the channel with PET-MAD, 10 runs (280 atoms): 864 to 1,593 s each on 16 vCPUs (AMD EPYC, Intel Xeon).", "r²SCAN relaxation of the stack in the DFT code, 10 runs (376 atoms): 306 to 758 s each on 16 vCPUs (Intel Xeon)."]}